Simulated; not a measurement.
{"formula": "AlTiV2O6", "space_group": "R3", "property": "Bader charges", "method": {"name": "r²SCAN+U (U = 1.4 eV on Ti and 1 eV on V), with Bader's analysis of the density", "program": "our DFT code", "known_error": "In our tests on over 100 crystals, our DFT code's and VASP's mean charges of an element differed by 0.01 e in the median, and by about 0.3 e at most, in perchlorates, where our DFT code's match a calculation with all the electrons."}, "notes": ["Sites are numbered by element in the order of the structure's list, and are given only where an element's atoms differ by 0.05 e or more.", "A Bader charge is not an oxidation state: in a salt it's usually smaller, and in an alloy it also counts how the atoms share the space.", "Our own script averages the atoms' charges, and gives any maximum of the density on a bond between two like atoms of a non-metal or metalloid to those atoms.", "The remaining notes are on the crystal's structure and ground state.", "In our tests on oxides, the gap in r²SCAN with a U missed measured ones by 0.5 eV on average, and was about as often too wide as too narrow.", "r²SCAN+U can choose the wrong magnetic order, or give one to a crystal that really has none."], "structure": {"cell": {"a": 4.993, "c": 13.724}, "sites": [["Al", "3a", 0, 0, 0], ["Ti", "3a", 0, 0, 0.4981], ["V", "3a", 0, 0, 0.2028], ["V", "3a", 0, 0, 0.7001], ["O", "9b", 0.0129, 0.3776, 0.2695], ["O", "9b", 0.0207, 0.6492, 0.7636]], "relaxed_in": "r²SCAN+U (U = 1.4 eV on Ti and 1 eV on V)", "starting_structure": "a calculated one from the Alexandria database"}, "values": {"mean_charges_e": {"Al": 2.59, "Ti": 2.29, "V": 1.8, "O": -1.41}, "charges_of_unlike_sites_e": {"V1": 1.68, "V2": 1.93, "O1": -1.44, "O2": -1.39}, "mean_basin_volumes_Å3": {"Al": 3.3, "Ti": 7.1, "V": 8.4, "O": 11.9}}, "ground_state": {"method": "r²SCAN+U", "program": "our DFT code", "energy_above_hull_meV_per_atom": 46, "magnetic_order": "antiferromagnetic"}, "run_times": {"this_property": ["Our DFT code, r²SCAN+U single point with Bader charges (20 atoms, 256 k-points, spin-polarised): 25 s on 16 vCPUs (AMD EPYC)."]}}